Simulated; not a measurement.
{"formula": "C26H36CoN2O14", "space_group": "P-1", "property": "electric field gradients and quadrupole couplings", "method": {"name": "r²SCAN+rVV10", "program": "dft", "known_error": "In our tests on 74 crystals, none a known magnet or with a U, 83 quadrupole couplings lay typically 10% from the measured ones, but small ones can be far off, and in four salts with nearly degenerate d orbitals Fe's Mössbauer splittings were mostly 1.6 to 3 times too large."}, "notes": ["The gradients are for atoms at rest. Vzz is the tensor's principal value of largest size. A coupling is the size of eQVzz/h, for the isotope's tabulated quadrupole moment Q (Stone, IAEA, INDC(NDS)-0833, 2021). A site's number counts its element's sites in the structure's order.", "The gradients are those of the magnetic state, whose order, uneven filling of the orbitals or slight distortion can give a site a gradient or an asymmetry that the structure's symmetry forbids. Where it makes a site's atoms differ, the largest is given. An NQR line leaves out the hyperfine field of that order, which would split it.", "Our tests had no ²H, and no ¹⁴N in a molecule. Where water or a CH₃, NH₃ or NH₄ group turns, a measured coupling is an average, and can be far smaller.", "The remaining notes are on the crystal's structure and ground state.", "Without a U, the gap in r²SCAN+rVV10 of a compound with moments on an open d shell can be several times too narrow.", "r²SCAN+rVV10 can choose the wrong magnetic order, or give one to a crystal that really has none."], "caution": "Some of these results are doubtful; see the notes after them.", "structure": {"cell": {"a": 7.103, "b": 7.408, "c": 13.511, "alpha": 85.43, "beta": 83.51, "gamma": 73.76}, "sites": [["N", "2i", 0.333, 0.7575, 0.7561], ["H", "2i", 0.0106, 0.3335, 0.0756], ["H", "2i", 0.084, 0.6338, 0.0276], ["H", "2i", 0.1101, 0.1537, 0.832], ["H", "2i", 0.1355, 0.5513, 0.4085], ["H", "2i", 0.1308, 0.0429, 0.6413], ["H", "2i", 0.1875, 0.147, 0.1903], ["H", "2i", 0.1864, 0.2971, 0.541], ["H", "2i", 0.1936, 0.8176, 0.1441], ["H", "2i", 0.2537, 0.9478, 0.8313], ["H", "2i", 0.2339, 0.8933, 0.3216], ["H", "2i", 0.3578, 0.8439, 0.057], ["H", "2i", 0.3373, 0.6058, 0.5281], ["H", "2i", 0.3279, 0.1758, 0.9585], ["H", "2i", 0.3866, 0.0169, 0.6098], ["H", "2i", 0.3298, 0.3084, 0.0426], ["H", "2i", 0.3947, 0.5939, 0.8853], ["H", "2i", 0.4427, 0.2951, 0.6208], ["H", "2i", 0.4679, 0.2894, 0.8045], ["Co", "1a", 0, 0, 0], ["C", "2i", 0.1199, 0.5222, 0.212], ["C", "2i", 0.155, 0.3685, 0.2909], ["C", "2i", 0.1574, 0.4068, 0.3899], ["C", "2i", 0.1854, 0.1817, 0.2668], ["C", "2i", 0.1876, 0.2637, 0.4644], ["C", "2i", 0.2146, 0.0379, 0.3397], ["C", "2i", 0.2156, 0.0786, 0.4389], ["C", "2i", 0.2668, 0.9519, 0.6055], ["C", "2i", 0.3177, 0.7605, 0.6581], ["C", "2i", 0.3527, 0.5969, 0.6071], ["C", "2i", 0.3859, 0.5906, 0.806], ["C", "2i", 0.4092, 0.4248, 0.6594], ["C", "2i", 0.4261, 0.4205, 0.7608], ["O", "2i", 0.0525, 0.724, 0.9694], ["O", "2i", 0.076, 0.6911, 0.2361], ["O", "2i", 0.1365, 0.4762, 0.1217], ["O", "2i", 0.1926, 0.0569, 0.8749], ["O", "2i", 0.2276, 0.9054, 0.0912], ["O", "2i", 0.2468, 0.9273, 0.5044], ["O", "2i", 0.4089, 0.2413, 0.9865]], "relaxed_in": "r²SCAN+rVV10", "starting_structure": "a measured one from the Crystallography Open Database"}, "values": {"sites": {"N": {"Vzz_1e21_V_per_m2": -8.26, "asymmetry": 0.17, "isotope": "14N", "quadrupole_coupling_size_MHz": 4.08, "highest_NQR_line_MHz": 3.23}, "H1": {"Vzz_1e21_V_per_m2": 3.42, "asymmetry": 0.12, "isotope": "2H", "quadrupole_coupling_size_MHz": 0.237, "highest_NQR_line_MHz": 0.185}, "H2": {"Vzz_1e21_V_per_m2": 2.82, "asymmetry": 0.17, "isotope": "2H", "quadrupole_coupling_size_MHz": 0.195, "highest_NQR_line_MHz": 0.155}, "H3": {"Vzz_1e21_V_per_m2": 3.28, "asymmetry": 0.11, "isotope": "2H", "quadrupole_coupling_size_MHz": 0.226, "highest_NQR_line_MHz": 0.176}, "H4": {"Vzz_1e21_V_per_m2": 2.87, "asymmetry": 0.03, "isotope": "2H", "quadrupole_coupling_size_MHz": 0.198, "highest_NQR_line_MHz": 0.15}, "H5": {"Vzz_1e21_V_per_m2": 2.56, "asymmetry": 0.08, "isotope": "2H", "quadrupole_coupling_size_MHz": 0.177, "highest_NQR_line_MHz": 0.136}, "H6": {"Vzz_1e21_V_per_m2": 2.81, "asymmetry": 0.04, "isotope": "2H", "quadrupole_coupling_size_MHz": 0.194, "highest_NQR_line_MHz": 0.147}, "H7": {"Vzz_1e21_V_per_m2": 2.91, "asymmetry": 0.08, "isotope": "2H", "quadrupole_coupling_size_MHz": 0.201, "highest_NQR_line_MHz": 0.155}, "H8": {"Vzz_1e21_V_per_m2": 3.3, "asymmetry": 0.11, "isotope": "2H", "quadrupole_coupling_size_MHz": 0.228, "highest_NQR_line_MHz": 0.177}, "H9": {"Vzz_1e21_V_per_m2": 2.52, "asymmetry": 0.16, "isotope": "2H", "quadrupole_coupling_size_MHz": 0.174, "highest_NQR_line_MHz": 0.138}, "H10": {"Vzz_1e21_V_per_m2": 2.81, "asymmetry": 0.07, "isotope": "2H", "quadrupole_coupling_size_MHz": 0.194, "highest_NQR_line_MHz": 0.149}, "H11": {"Vzz_1e21_V_per_m2": 3.03, "asymmetry": 0.11, "isotope": "2H", "quadrupole_coupling_size_MHz": 0.209, "highest_NQR_line_MHz": 0.163}, "H12": {"Vzz_1e21_V_per_m2": 2.92, "asymmetry": 0.05, "isotope": "2H", "quadrupole_coupling_size_MHz": 0.202, "highest_NQR_line_MHz": 0.154}, "H13": {"Vzz_1e21_V_per_m2": 3.81, "asymmetry": 0.13, "isotope": "2H", "quadrupole_coupling_size_MHz": 0.263, "highest_NQR_line_MHz": 0.206}, "H14": {"Vzz_1e21_V_per_m2": 2.62, "asymmetry": 0.07, "isotope": "2H", "quadrupole_coupling_size_MHz": 0.181, "highest_NQR_line_MHz": 0.139}, "H15": {"Vzz_1e21_V_per_m2": 3.78, "asymmetry": 0.14, "isotope": "2H", "quadrupole_coupling_size_MHz": 0.261, "highest_NQR_line_MHz": 0.205}, "H16": {"Vzz_1e21_V_per_m2": 2.82, "asymmetry": 0.07, "isotope": "2H", "quadrupole_coupling_size_MHz": 0.195, "highest_NQR_line_MHz": 0.149}, "H17": {"Vzz_1e21_V_per_m2": 2.87, "asymmetry": 0.04, "isotope": "2H", "quadrupole_coupling_size_MHz": 0.198, "highest_NQR_line_MHz": 0.151}, "H18": {"Vzz_1e21_V_per_m2": 2.9, "asymmetry": 0.05, "isotope": "2H", "quadrupole_coupling_size_MHz": 0.201, "highest_NQR_line_MHz": 0.153}, "Co": {"Vzz_1e21_V_per_m2": -11.2, "asymmetry": 0.45, "Vzz_axis": "at 83° to its shortest bond (to O)", "isotope": "59Co", "quadrupole_coupling_size_MHz": 114, "highest_NQR_line_MHz": 23.9}, "C1": {"Vzz_1e21_V_per_m2": 3.92, "asymmetry": 0.43}, "C2": {"Vzz_1e21_V_per_m2": 1.83, "asymmetry": 0.59}, "C3": {"Vzz_1e21_V_per_m2": 3.43, "asymmetry": 0.05}, "C4": {"Vzz_1e21_V_per_m2": 3.71, "asymmetry": 0.11}, "C5": {"Vzz_1e21_V_per_m2": 1.83, "asymmetry": 0.29}, "C6": {"Vzz_1e21_V_per_m2": 2.16, "asymmetry": 0.39}, "C7": {"Vzz_1e21_V_per_m2": -3.82, "asymmetry": 0.09}, "C8": {"Vzz_1e21_V_per_m2": 4.18, "asymmetry": 0.18}, "C9": {"Vzz_1e21_V_per_m2": 2.66, "asymmetry": 0.54}, "C10": {"Vzz_1e21_V_per_m2": 2.78, "asymmetry": 0.12}, "C11": {"Vzz_1e21_V_per_m2": 3.25, "asymmetry": 0.73}, "C12": {"Vzz_1e21_V_per_m2": 3.69, "asymmetry": 0.16}, "C13": {"Vzz_1e21_V_per_m2": 3.01, "asymmetry": 0.03}, "O1": {"Vzz_1e21_V_per_m2": -13.4, "asymmetry": 0.66, "isotope": "17O", "quadrupole_coupling_size_MHz": 8.32, "highest_NQR_line_MHz": 2.33}, "O2": {"Vzz_1e21_V_per_m2": -12.8, "asymmetry": 0.53, "isotope": "17O", "quadrupole_coupling_size_MHz": 7.91, "highest_NQR_line_MHz": 2.26}, "O3": {"Vzz_1e21_V_per_m2": -11.8, "asymmetry": 0.79, "isotope": "17O", "quadrupole_coupling_size_MHz": 7.33, "highest_NQR_line_MHz": 2.01}, "O4": {"Vzz_1e21_V_per_m2": -11.3, "asymmetry": 0.8, "isotope": "17O", "quadrupole_coupling_size_MHz": 7.02, "highest_NQR_line_MHz": 1.92}, "O5": {"Vzz_1e21_V_per_m2": -12.5, "asymmetry": 0.77, "isotope": "17O", "quadrupole_coupling_size_MHz": 7.72, "highest_NQR_line_MHz": 2.12}, "O6": {"Vzz_1e21_V_per_m2": 17.4, "asymmetry": 0.64, "isotope": "17O", "quadrupole_coupling_size_MHz": 10.7, "highest_NQR_line_MHz": 3.02}, "O7": {"Vzz_1e21_V_per_m2": -15.0, "asymmetry": 0.75, "isotope": "17O", "quadrupole_coupling_size_MHz": 9.3, "highest_NQR_line_MHz": 2.56}}}, "ground_state": {"method": "r²SCAN+rVV10", "program": "dft", "energy_above_hull_meV_per_atom": 146, "magnetic_order": "ferromagnetic", "kind_of_order_is_decided_in_this_method": false}, "notes_on_the_results": {"notes": ["By Löwdin's projections, Co's d orbitals hold 7.26 electrons, and dxy + dx²−y² − (dxz + dyz)/2 − dz² is −0.43, with z along the axis of Vzz. These counts move charge from anions to cations, so they compare only between sites with like neighbours, and to about 0.03 electron. A positive imbalance makes Vzz more positive, but uneven p orbitals, which aren't counted, often outweigh it.", "Where the asymmetry is near 1, Vzz's sign and axis say little.", "The remaining notes are on the crystal's structure and ground state.", "Its volume ends 7% smaller than in the measured structure from which it began. The calculation leaves out thermal and zero-point expansion.", "The magnetic order is undecided, since the lowest states are too close to rank with confidence. The spins lie 7.1 Å or more apart and hardly couple, so they would be paramagnetic at all but the lowest temperatures."]}, "run_times": {"this_property": ["r²SCAN+rVV10 single point with electric field gradients (79 atoms, 80 k-points, spin-polarised): 94 s on 16 vCPUs (AMD EPYC).", "r²SCAN+rVV10 single point (79 atoms, 80 k-points, spin-polarised): 5.0 min on 16 vCPUs (Intel Xeon).", "Together these used 1.8 vCPU-hours."]}}